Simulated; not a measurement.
{"formula": "C14H5AsO5S2W", "space_group": "P-1", "property": "relaxed structure and formation energy", "method": {"name": "r²SCAN+rVV10", "program": "dft", "known_error": "On molecular and organic crystals with hydrogen in our tests, none with a Hubbard U, it put 14 formation energies 0.1 eV per atom below their measured enthalpies, and made volumes 5% too small, on average. Its competing phases and elements may have used any of our builds. Put on one zero, their energies agreed within 0.13 meV per atom in nine of ten, but about one magnetic run in fifty ended in another state."}, "notes": ["The values with spin–orbit coupling rest on a further run, with no atom moved. All the others leave it out.", "The hull is built from a list of measured and predicted phases of these elements, in the same method. Most of those were relaxed by a learned potential and then loosely by DFT, which in a few left the potential's cell as it was.", "In our tests the cohesive energies of 22 transition metals missed by 0.4 eV per atom on average, and a compound carries its elements' errors in proportion.", "The cohesive energy is relative to free atoms, and not to free molecules.", "An organic compound can lie far above the hull and still keep, since its bonds change only over high barriers.", "The groups are judged by their atoms' distances, and leave out bonds to metals.", "A label such as H1 counts that element's sites, in the structure's order.", "Our list of phases has no other structure of this formula, so none was compared."], "caution": "Some of these results are doubtful; see the notes after them.", "values": {"formation_energy_eV_per_atom": -0.187, "energy_above_hull_meV_per_atom": 408, "cohesive_energy_eV_per_atom": 5.6, "band_gap_eV": 1.74, "gap_is_direct": true, "least_direct_gap_eV": 1.74, "density_g_per_cm3": 2.5, "volume_Å3_per_atom": 13.69, "magnetic_order": "none", "formation_energy_with_spin_orbit_eV_per_atom": -0.184, "band_gap_with_spin_orbit_eV": 1.74, "least_direct_gap_with_spin_orbit_eV": 1.74, "covalent_groups_of_non_metals_per_formula_unit": {"C9H5AsS2": 1, "CO": 5}, "dimensions_of_bonding": 0, "is_polar": false, "nearest_neighbours_Å": {"H–C": 1.08, "C–O": 1.15, "C–C": 1.35, "C–S": 1.72, "C–As": 1.84, "W–C": 1.98}, "neighbours": {"W": "5 C (1 at 1.98 and 4 at 2.04 Å) and 1 As at 2.60 Å [WC₅As octahedron, angles 85 to 95°]", "H1, H2, H3, H4 and H5": "1 C at 1.08 Å", "C1 and C12": "1 H at 1.08 Å, 1 C at 1.35 Å and 1 S at 1.73 Å (C–C–S 112 to 113°)", "C2, C5, C6, C8 and C14": "1 O at 1.15 to 1.16 Å and 1 W at 1.98 to 2.04 Å (O–C–W 175 to 179°)", "C3, C9 and C13": "1 H at 1.08 Å and 2 C at 1.35 to 1.44 Å (C–C–C 113 to 124°)", "C4 and C10": "1 C at 1.42 Å, 1 S at 1.72 Å and 1 As at 1.84 Å", "C7 and C11": "3 C at 1.39 to 1.44 Å", "As": "2 C at 1.84 Å (98° apart) and 1 W at 2.60 Å", "O1, O2, O3, O4 and O5": "1 C at 1.15 to 1.16 Å", "S1 and S2": "2 C at 1.72 to 1.73 Å (92° apart)"}, "lowest_mixture_of_other_formulas": [{"formula": "C", "share_of_atoms": 0.5}, {"formula": "H2O", "space_group": "R-3", "share_of_atoms": 0.268, "formation_energy_eV_per_atom": -1.067, "structure_is_from": "the Materials Project"}, {"formula": "WO3", "space_group": "P-1", "share_of_atoms": 0.119, "formation_energy_eV_per_atom": -2.332, "structure_is_from": "the Materials Project"}, {"formula": "As2S3", "space_group": "P2_1/c", "share_of_atoms": 0.089, "formation_energy_eV_per_atom": -0.172, "structure_is_from": "the Materials Project"}, {"formula": "WS2", "space_group": "P6_3/mmc", "share_of_atoms": 0.018, "formation_energy_eV_per_atom": -0.916, "structure_is_from": "the Materials Project"}, {"formula": "S", "share_of_atoms": 0.006}], "energy_above_that_mixture_meV_per_atom": 408}, "structure": {"cell": {"a": 7.27, "b": 9.986, "c": 11.288, "alpha": 92.9, "beta": 107.33, "gamma": 99.73}, "sites": [["W", "2i", 0.2056, 0.1993, 0.2799], ["H", "2i", 0.001, 0.2738, 0.6443], ["H", "2i", 0.1991, 0.5245, 0.7063], ["H", "2i", 0.3749, 0.6979, 0.9065], ["H", "2i", 0.4085, 0.109, 0.655], ["H", "2i", 0.4648, 0.126, 0.8961], ["C", "2i", 0.0655, 0.3263, 0.7373], ["C", "2i", 0.0918, 0.8658, 0.7773], ["C", "2i", 0.1678, 0.4559, 0.7718], ["C", "2i", 0.1685, 0.3826, 0.9672], ["C", "2i", 0.1654, 0.3327, 0.4092], ["C", "2i", 0.2269, 0.0487, 0.3879], ["C", "2i", 0.2298, 0.4933, 0.9043], ["C", "2i", 0.2333, 0.0824, 0.1352], ["C", "2i", 0.334, 0.6215, 0.9638], ["C", "2i", 0.3449, 0.5699, 0.1789], ["C", "2i", 0.3867, 0.6588, 0.0919], ["C", "2i", 0.4807, 0.1974, 0.722], ["C", "2i", 0.4889, 0.7915, 0.1533], ["C", "2i", 0.504, 0.2589, 0.3511], ["As", "2i", 0.2029, 0.3942, 0.1359], ["O", "2i", 0.1363, 0.409, 0.4776], ["O", "2i", 0.2409, 0.9602, 0.4503], ["O", "2i", 0.2481, 0.0216, 0.0506], ["O", "2i", 0.258, 0.9037, 0.8008], ["O", "2i", 0.3286, 0.711, 0.6069], ["S", "2i", 0.0393, 0.2418, 0.8627], ["S", "2i", 0.4278, 0.6522, 0.328]], "relaxed_in": "r²SCAN+rVV10", "before_relaxation": {"source": "a measured one from the Crystallography Open Database", "space_group": "P-1", "cell": {"a": 7.312, "b": 10.165, "c": 11.295, "alpha": 92.35, "beta": 106.91, "gamma": 100.48}, "sites": [["W", "2i", 0.2001, 0.2013, 0.2791], ["H", "2i", 0.025, 0.2836, 0.6603], ["H", "2i", 0.1729, 0.5073, 0.711], ["H", "2i", 0.3597, 0.683, 0.9134], ["H", "2i", 0.4185, 0.1292, 0.6733], ["H", "2i", 0.4642, 0.1426, 0.8853], ["C", "2i", 0.068, 0.325, 0.741], ["C", "2i", 0.099, 0.8649, 0.781], ["C", "2i", 0.155, 0.449, 0.77], ["C", "2i", 0.162, 0.379, 0.967], ["C", "2i", 0.163, 0.33, 0.4156], ["C", "2i", 0.21, 0.052, 0.388], ["C", "2i", 0.225, 0.492, 0.904], ["C", "2i", 0.227, 0.0832, 0.134], ["C", "2i", 0.327, 0.618, 0.964], ["C", "2i", 0.342, 0.566, 0.177], ["C", "2i", 0.383, 0.657, 0.09], ["C", "2i", 0.482, 0.207, 0.726], ["C", "2i", 0.491, 0.786, 0.155], ["C", "2i", 0.495, 0.263, 0.351], ["As", "2i", 0.2062, 0.3928, 0.138], ["O", "2i", 0.129, 0.401, 0.4745], ["O", "2i", 0.223, 0.9702, 0.4505], ["O", "2i", 0.256, 0.0227, 0.0593], ["O", "2i", 0.263, 0.9038, 0.8099], ["O", "2i", 0.336, 0.7097, 0.608], ["S", "2i", 0.0397, 0.2435, 0.867], ["S", "2i", 0.4273, 0.644, 0.3256]]}}, "measured": ["Measured at 256 K: a = 7.312 Å, b = 10.165 Å, c = 11.295 Å, α = 92.35°, β = 106.91° and γ = 100.48° (Sumida et al., Chemical Science, 2024; COD 1573233). The relaxed volume is 2.5% smaller. In the measured cell, the relaxed fractional coordinates put every atom but H within 0.18 Å of its measured place, and every H within 0.27 Å. A measured place of H is often rough, above all where it was found with X-rays, which hardly see H and put it too near the atom that it is bonded to. One C atom's nearest O in the measured crystal lies at 1.07 Å, and in the relaxed one those two lie 1.15 Å apart. One C atom's nearest S in the measured crystal lies at 1.68 Å, and in the relaxed one those two lie 1.73 Å apart. Either the calculation or the measurement may be at fault, since published coordinates are often much less sure than the cell."], "notes_on_the_results": {"notes": ["DFT reaches this structure both by itself and after a learned potential has taken the relaxation's first steps. No distortion of lower symmetry was looked for, except any that an order of spins or orbitals brings, so the crystal may be unstable against one.", "The strongest bonds, judged by their lengths, form separate WH₅C₁₄AsO₅S₂ groups, and the shortest contact between those is H–O at 2.42 Å. Between atoms other than H it is O–O at 3.03 Å.", "The formation energy is relative to bcc W, H₂ molecules, graphite, grey As, O₂ molecules and orthorhombic S₈.", "No moments survive from a start with parallel spins.", "The band gap is direct, at the zone-boundary point k = (0, 0, 0.5). The valence bands are as high at a point near k = (0.14, 0.06, 0.28), to within 0.01 eV. Here k is in the reciprocal axes of the conventional cell.", "In our tests on crystals of molecules, so narrow a gap in r²SCAN+rVV10 was typically 25 to 40% narrower than HSE06's."]}, "run_times": {"relaxation_and_ground_state": ["The learned potential PET-MAD, first guess at the structure, which DFT may not use (56 atoms): 54 s on 4 vCPUs (AMD EPYC).", "r²SCAN+rVV10 single point, 3 runs (56 atoms): from 13 s (12 k-points) to 32 s (16 k-points, spin-polarised) on 16 vCPUs (Intel Xeon), summing to 71 s.", "r²SCAN+rVV10 relaxation, 4 runs (56 atoms): from 21 s (16 k-points, 2 steps) to 1.9 min (12 k-points, 13 steps) on 16 vCPUs, summing to 3.9 min.", "r²SCAN+rVV10 single point with band energies, 2 runs (56 atoms, 16 k-points): 52 s (bands at 85 k-points) and 76 s (bands at 67 k-points) on 16 vCPUs (Intel Xeon).", "r²SCAN+rVV10+SOC single point with band energies (56 atoms, 12 k-points, bands at 12 k-points): 60 s on 16 vCPUs (Intel Xeon).", "Together these used 2.2 vCPU-hours."]}}